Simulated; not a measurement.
{"series": "Loss of an alkene from NEtMe in MCl2(NEtMe), in the gas", "what_changes": "the central atom, M", "about": "These values are gathered from the members' own records, and the series may have further members that aren't given here. A pair of members is compared in the methods that have both. The methods disagree on it if two put it in opposite orders, each by more than any stated margin, and it's otherwise too close to tell if one is within that margin. Signs are counted likewise. A percentage is null where the mean size is within the margin. Agreement between methods doesn't show that they're right.", "quantities": [{"quantity": "the reaction's enthalpy at 298 K, in kJ/mol", "methods_and_checks": ["Single points, in Gaussian bases, on PBE0-D3(BJ) structures, with shared vibrational and spin–orbit terms. CCSD(T) is in a triple-zeta basis, with MP2's correction to quadruple zeta. A member may never have been made. The check that follows covers only the members that are marked as within it. On 16 measured enthalpies of reductive elimination (of H2, CH4, SiH4 or a halogen, mostly from groups 13 and 14), ωB97M-V is off by a mean of 11 kJ/mol (3.7%), and passes the marks that were set beforehand."], "members": [{"member": "BCl2(NEtMe)", "ωB97M-V": 78.8, "PBE0-D3(BJ)": 91.3, "r²SCAN-D4": 82.5, "ωB97M(2)": 82.3, "CCSD(T)": 77.8}, {"member": "AlCl2(NEtMe)", "ωB97M-V": 76.1, "PBE0-D3(BJ)": 90.3, "r²SCAN-D4": 80.9, "ωB97M(2)": 78.9, "CCSD(T)": 73.3}, {"member": "GaCl2(NEtMe)", "ωB97M-V": 79.2, "PBE0-D3(BJ)": 93.2, "r²SCAN-D4": 85.0, "ωB97M(2)": 82.8, "CCSD(T)": 77.9}, {"member": "InCl2(NEtMe)", "ωB97M-V": 81.8, "PBE0-D3(BJ)": 95.2, "r²SCAN-D4": 87.9, "ωB97M(2)": 84.8, "CCSD(T)": 79.2}], "agreement": {"margin": 4.0, "all methods": {"on_each_member's_sign": {"agree": 4, "disagree": 0}, "on_each_pair's_order": {"agree": 1, "disagree": 0, "too_close_to_tell": 5}}, "PBE0-D3(BJ) against ωB97M-V": {"on_each_member's_sign": {"agree": 4, "disagree": 0}, "on_each_pair's_order": {"agree": 1, "disagree": 0, "too_close_to_tell": 5}, "mean_difference": 13.5, "mean_absolute_difference_as_percent_of_the_mean_size": 17.1, "mean_absolute_difference_in_changes_between_members_as_percent_of_their_mean_size": null}, "r²SCAN-D4 against ωB97M-V": {"on_each_member's_sign": {"agree": 4, "disagree": 0}, "on_each_pair's_order": {"agree": 1, "disagree": 0, "too_close_to_tell": 5}, "mean_difference": 5.1, "mean_absolute_difference_as_percent_of_the_mean_size": 6.5, "mean_absolute_difference_in_changes_between_members_as_percent_of_their_mean_size": null}, "ωB97M(2) against ωB97M-V": {"on_each_member's_sign": {"agree": 4, "disagree": 0}, "on_each_pair's_order": {"agree": 1, "disagree": 0, "too_close_to_tell": 5}, "mean_difference": 3.23, "mean_absolute_difference_as_percent_of_the_mean_size": 4.1, "mean_absolute_difference_in_changes_between_members_as_percent_of_their_mean_size": null}, "CCSD(T) against ωB97M-V": {"on_each_member's_sign": {"agree": 4, "disagree": 0}, "on_each_pair's_order": {"agree": 1, "disagree": 0, "too_close_to_tell": 5}, "mean_difference": -1.92, "mean_absolute_difference_as_percent_of_the_mean_size": 2.4, "mean_absolute_difference_in_changes_between_members_as_percent_of_their_mean_size": null}}}, {"quantity": "the saddle point's enthalpy over the separate reactants at 298 K, in kJ/mol", "methods_and_checks": ["Single points, in Gaussian bases, on PBE0-D3(BJ) structures, with shared vibrational and spin–orbit terms. CCSD(T) is in a triple-zeta basis, with MP2's correction to quadruple zeta. A member may never have been made. The check that follows covers only the members that are marked as within it. A check on 9 measured activation energies (of β-hydride elimination from alkyls of B, Al and Ga, and of the decay of SiH4, Si2H6 and GeH4) missed its marks, as only 5 gave a saddle in PBE0. With ωB97M-V added for such saddles, 9 of the same cases give one, and ωB97M-V is off by a mean of 10 kJ/mol (6.3%), and most on Si2H6, whose saddle lies under its products. Its changes between like molecules are 83% off, and too few are clear for a verdict."], "members": [{"member": "BCl2(NEtMe)", "ωB97M-V": 343.8, "PBE0-D3(BJ)": 336.0, "r²SCAN-D4": 318.2, "ωB97M(2)": 348.6, "CCSD(T)": 349.0}, {"member": "AlCl2(NEtMe)", "ωB97M-V": 312.1, "PBE0-D3(BJ)": 298.9, "r²SCAN-D4": 292.5, "ωB97M(2)": 315.1, "CCSD(T)": 313.7}, {"member": "GaCl2(NEtMe)", "ωB97M-V": 311.6, "PBE0-D3(BJ)": 288.1, "r²SCAN-D4": 272.5, "ωB97M(2)": 309.1, "CCSD(T)": 301.7}, {"member": "InCl2(NEtMe)", "note": "PBE0-D3(BJ) gave no saddle here that could be followed down to both sides, so for this barrier the structures and vibrations of the saddle and the reactants are ωB97M-V's.", "ωB97M-V": 280.3, "PBE0-D3(BJ)": 256.6, "r²SCAN-D4": 242.2, "ωB97M(2)": 276.9, "CCSD(T)": 268.5}], "agreement": {"margin": 4.0, "all methods": {"on_each_member's_sign": {"agree": 4, "disagree": 0}, "on_each_pair's_order": {"agree": 5, "disagree": 0, "too_close_to_tell": 1}}, "PBE0-D3(BJ) against ωB97M-V": {"on_each_member's_sign": {"agree": 4, "disagree": 0}, "on_each_pair's_order": {"agree": 5, "disagree": 0, "too_close_to_tell": 1}, "mean_difference": -17.1, "mean_absolute_difference_as_percent_of_the_mean_size": 5.5, "mean_absolute_difference_in_changes_between_members_as_percent_of_their_mean_size": 30.4}, "r²SCAN-D4 against ωB97M-V": {"on_each_member's_sign": {"agree": 4, "disagree": 0}, "on_each_pair's_order": {"agree": 5, "disagree": 0, "too_close_to_tell": 1}, "mean_difference": -30.6, "mean_absolute_difference_as_percent_of_the_mean_size": 9.8, "mean_absolute_difference_in_changes_between_members_as_percent_of_their_mean_size": 37.2}, "ωB97M(2) against ωB97M-V": {"on_each_member's_sign": {"agree": 4, "disagree": 0}, "on_each_pair's_order": {"agree": 5, "disagree": 0, "too_close_to_tell": 1}, "mean_difference": 0.475, "mean_absolute_difference_as_percent_of_the_mean_size": 1.1, "mean_absolute_difference_in_changes_between_members_as_percent_of_their_mean_size": 15.8}, "CCSD(T) against ωB97M-V": {"on_each_member's_sign": {"agree": 4, "disagree": 0}, "on_each_pair's_order": {"agree": 5, "disagree": 0, "too_close_to_tell": 1}, "mean_difference": -3.73, "mean_absolute_difference_as_percent_of_the_mean_size": 2.3, "mean_absolute_difference_in_changes_between_members_as_percent_of_their_mean_size": 32.7}}}]}